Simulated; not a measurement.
{"formula": "Rb5UF9", "space_group": "Cmc2_1", "property": "orbital make-up of the electronic states", "method": {"name": "r²SCAN+U (U = 1 eV on uranium), with Löwdin's projections of the states", "program": "dft", "known_error": "We haven't tested it with a U on an f shell, and without a U another choice of orbitals often changes a share by 10 to 60% of itself, and typically moves a centre by 0.1 eV, or by 0.3 for an early metal's d and 0.7 for a metal's p."}, "notes": ["The DFT code projects the states on free atoms' orbitals, made orthogonal by Löwdin's method, and our own script averages over energy, so counts and shares are approximate.", "A shell's centre is the mean energy of the middle 80% of its filled states, over all its element's atoms, and its marks are the means around their 10% and 90% points. Its count includes its share of the bonds, so a formally empty shell has one too.", "What a shell has below the lowest energy that is counted, as in the 2s bands of N, O and F, is left out, so its count can be short.", "Energies are from the valence-band top, and states are counted down to −12 eV, or −17 for Rb 4p. A shell may have gaps between its marks, so its centre is a mean and needn't be a level. Weight in a distant band can pull a mark far out, and the centre too.", "The U lowers the filled states of the shell that it acts on and raises the empty ones, so these figures depend on its size.", "In reality the 5f states of U are much changed by spin–orbit coupling and by correlation, which are left out, so their figures are only a rough guide.", "The shares of the highest filled and the lowest empty state are means over any states that are degenerate with them. Those within 0.3 eV can differ, since a flatter band nearby can outweigh that state.", "The rest of the states lies in shells that aren't named, such as most elements' outer s, or in no orbital, as between the atoms. Most metals' empty p shells aren't projected on, so their neighbours' counts and shares take in part of that weight.", "The d shell of U is wide enough to take in part of the neighbours' states, so its weight in the filled states can be too high.", "These states are calculated without spin–orbit coupling, which would split Rb 4p.", "The remaining notes are on the crystal's structure and ground state.", "The ground state's moments on uranium are the spins alone, without the orbital moments that spin–orbit coupling brings. The real moments on uranium, and their order, may be quite different, or they may vanish.", "In our tests on UO₂, CeO₂ and CeF₃, the gap in r²SCAN+U was about 1 to 3 eV too narrow (against the measured gaps in Chen and Kaltsoyannis, J. Phys. Chem. C 126, 11426, 2022; Lukens et al., Chemical Science, 2023; and Itoh et al., Journal of Luminescence, 2009).", "With spin–orbit coupling a gap in r²SCAN+U is usually too narrow, so it needn't be nearer the real one than the gap without.", "r²SCAN+U can choose the wrong magnetic order, or give one to a crystal that really has none."], "caution": "The crystal's structure or ground state is in some doubt; see the notes after the results.", "structure": {"cell": {"a": 8.208, "b": 13.22, "c": 10.866}, "sites": [["Rb", "4a", 0, 0.077, 0], ["Rb", "8b", 0.2453, 0.1397, 0.344], ["Rb", "8b", 0.2459, 0.397, 0.1922], ["U", "4a", 0, 0.3359, 0.5399], ["F", "4a", 0, 0.0196, 0.2528], ["F", "4a", 0, 0.1542, 0.5168], ["F", "4a", 0, 0.2541, 0.7349], ["F", "4a", 0, 0.3005, 0.3378], ["F", "4a", 0, 0.4505, 0.6948], ["F", "8b", 0.173, 0.461, 0.4672], ["F", "8b", 0.2394, 0.2174, 0.0607]], "relaxed_in": "r²SCAN+U (U = 1 eV on uranium)", "starting_structure": "a guess, made by putting other elements into another crystal's structure, and relaxing or resizing it with learned potentials"}, "values": {"filled_shells": {"Rb 4p": {"electrons_per_atom": 6.0, "centre_eV": -10.31, "lower_mark_eV": -10.7, "upper_mark_eV": -10.0}, "U 6d": {"electrons_per_atom": 1.2, "centre_eV": -5.25, "lower_mark_eV": -6.6, "upper_mark_eV": -4.9}, "U 5f": {"electrons_per_atom": 2.6, "centre_eV": -1.08, "lower_mark_eV": -4.6, "upper_mark_eV": 0.0}, "F 2p": {"electrons_per_atom": 5.7, "centre_eV": -4.13, "lower_mark_eV": -5.3, "upper_mark_eV": -3.1}}, "shares_within_0.3_eV_of_the_valence_band_top_percent": {"U 5f": 91, "F 2p": 8, "the rest": 1}, "shares_within_0.3_eV_of_the_conduction_band_bottom_percent": {"U 5f": 92, "F 2p": 6, "U 6d": 1, "the rest": 2}, "shares_of_the_highest_filled_state_percent": {"U 5f": 90, "F 2p": 8, "the rest": 1}, "shares_of_the_lowest_empty_state_percent": {"U 5f": 92, "F 2p": 6, "the rest": 2}, "other_spins_edge_below_the_valence_band_top_eV": 2.91, "other_spins_edge_above_the_conduction_band_bottom_eV": 0.9, "top_and_bottom_have_opposite_spins": false}, "ground_state": {"method": "r²SCAN+U", "program": "dft", "energy_above_hull_meV_per_atom": 0, "magnetic_order": "ferromagnetic", "kind_of_order_is_decided_in_this_method": false}, "notes_on_the_results": {"notes": ["The highest energy at which Rb 4p holds most of the states is −9.95 eV, and the next band begins 4.30 eV above that.", "The remaining notes are on the crystal's structure and ground state.", "The magnetic order is undecided, since the lowest states are too close to rank with confidence.", "The electrons with a U may settle in several states, and this is the lowest that a search found in this cell."]}, "run_times": {"this_property": ["r²SCAN+U single point with density of states (30 atoms, 48 k-points, 320-point k-mesh for the density of states, spin-polarised): 7.0 min on 16 vCPUs (Intel Xeon)."]}}